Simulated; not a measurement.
{"formula": "C11H12ClF3N2O2RuS", "space_group": "P-1", "property": "refractive index and optical absorption", "method": {"name": "r²SCAN+rVV10 by independent particles, moved to HSE06's gap, without excitons, local fields, phonons or spin–orbit coupling", "program": "dft", "known_error": "In our tests on three crystals of molecules or rare-gas atoms the refractive index was 6 to 9% too high, partly because their relaxed cells are denser than the measured ones."}, "notes": ["If this gap lies between the filled and the empty d levels of Ru, excitations within that shell can absorb light far below it.", "The onsets rest on HSE06's gap, which is too narrow in such crystals, and leave out excitons, which lower a real edge and so take back much of that error, or reverse it. In our two tests, that gap lay 0.3 and 0.4 eV above the measured edge of absorption.", "Coordinates of k are in the reciprocal axes of the conventional cell.", "The remaining notes are on the crystal's structure and ground state.", "In a crystal of molecules, the gap in r²SCAN+rVV10 was typically 35 to 45% narrower than by G₀W₀ in our tests."], "values": {"refractive_index_at_long_wavelengths": 1.74, "electronic_permittivity": 3.01, "refractive_index_at_589_nm": 1.77, "refractive_index_at_589_nm_by_polarisation": {"at 41° from b": 1.71, "at 34° from a": 1.73, "at 53° from c": 1.85}, "birefringence_at_long_wavelengths": 0.125, "birefringence_at_589_nm": 0.14, "abbe_number": 31, "onset_of_direct_absorption_at_1_per_μm_eV": 4.13, "onset_above_band_gap_eV": 0.06, "onset_of_direct_absorption_at_10_per_μm_eV": 4.56, "direct_absorption_at_589_nm_per_μm": 0, "efficiency_of_an_ideal_solar_cell_0.5_μm_thick_by_direct_absorption_percent": 0.0}, "structure": {"cell": {"a": 6.869, "b": 8.079, "c": 13.763, "alpha": 76.89, "beta": 83.25, "gamma": 70.76}, "sites": [["N", "2i", 0.1562, 0.3554, 0.1987], ["N", "2i", 0.3511, 0.382, 0.3783], ["H", "2i", 0.0596, 0.3659, 0.0549], ["H", "2i", 0.043, 0.6953, 0.4639], ["H", "2i", 0.1959, 0.5625, 0.565], ["H", "2i", 0.1352, 0.1529, 0.1338], ["H", "2i", 0.1954, 0.7266, 0.7011], ["H", "2i", 0.215, 1.0123, 0.5919], ["H", "2i", 0.2843, 0.7215, 0.4727], ["H", "2i", 0.3496, 0.6175, 0.8668], ["H", "2i", 0.4009, 0.1886, 0.6502], ["H", "2i", 0.4121, 0.1573, 0.0075], ["H", "2i", 0.4162, 0.3667, 0.0225], ["H", "2i", 0.4435, 0.9145, 0.1844], ["Ru", "2i", 0.4152, 0.199, 0.2895], ["C", "2i", 0.1352, 0.7091, 0.1419], ["C", "2i", 0.1714, 0.2785, 0.1092], ["C", "2i", 0.2014, 0.6234, 0.4857], ["C", "2i", 0.2624, 0.8096, 0.7291], ["C", "2i", 0.2908, 0.4886, 0.4269], ["C", "2i", 0.2724, 0.9729, 0.6665], ["C", "2i", 0.3503, 0.7473, 0.8237], ["C", "2i", 0.3764, 0.072, 0.6999], ["C", "2i", 0.3913, 0.2417, 0.0621], ["C", "2i", 0.4607, 0.8463, 0.8552], ["C", "2i", 0.4669, 0.0126, 0.7945], ["O", "2i", 0.0505, 0.4229, 0.6994], ["O", "2i", 0.1687, 0.4076, 0.8657], ["S", "2i", 0.0016, 0.4551, 0.7995], ["Cl", "2i", 0.1789, 0.0761, 0.4006], ["F", "2i", -0.0143, 0.1219, 0.8616], ["F", "2i", 0.1978, 0.69, 0.0475], ["F", "2i", 0.3029, 0.6834, 0.1912]], "relaxed_in": "r²SCAN+rVV10", "starting_structure": "a measured one from the Crystallography Open Database"}, "ground_state": {"method": "r²SCAN+rVV10", "program": "dft", "energy_above_hull_meV_per_atom": 358, "magnetic_order": "none"}, "notes_on_the_results": {"notes": ["Every transition is moved up by 1.20 eV, which makes the least direct gap 4.13 eV, as in HSE06. The band gap in HSE06 is 4.06 eV, and without phonons nothing is absorbed between the two.", "The transition across r²SCAN+rVV10's least direct gap, at a point near k = (−0.17, 0.33, 0.33), is weak: its Kane energy 2|p|²/m is 0.06 eV, as a mean over polarisations. That is summed over the 2 transitions within about 0.03 eV of the lowest. The first transition at that point whose mean Kane energy is 1 eV or more lies 2.22 eV higher.", "Some polarisation reaches 1 per μm at 4.13 eV, and at 4.49 eV all of them do, a spread of 0.36 eV. The first polarisation lies at 44° from c and the last at 25° from c, 20° apart.", "Up to 11 eV, the mean ε₂, smoothed by 0.1 eV, has 6 peaks, of which the lowest in energy and the most prominent are 0.58 at 4.6 eV, 2.0 at 5.5 eV, 2.8 at 6.6 eV and 3.1 at 8.0 eV."]}, "run_times": {"this_property": ["HSE06 single point with band energies (66 atoms, 18 k-points, bands at 7 k-points): 48 s on 32 vCPUs (Intel Xeon).", "r²SCAN+rVV10 single point with independent-particle optics (66 atoms, 24 k-points, 12-point k-mesh for the optics, 303 bands, k·p interpolation between the k-points): 47 s on 16 vCPUs (AMD EPYC).", "r²SCAN+rVV10 single point with independent-particle optics (66 atoms, 24 k-points, 1 k-point for the optics, 104 empty bands): 32 s on 16 vCPUs (AMD EPYC).", "Together these used 47 vCPU-minutes."]}}